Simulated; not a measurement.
{"formula": "CsRbNbCl6", "space_group": "P-31c", "property": "magnetic ground state among collinear orders", "method": {"name": "r²SCAN+rVV10", "program": "dft", "known_error": "On insulators without a U in our tests, it told rightly whether a magnet has a net moment or is an antiferromagnet in 124 of 135, missed measured ordered moments by 0.4 μB on average, and gave an order to 9 of 22 that really have none. Its competing phases and elements may have used any of our builds. Put on one zero, their energies agreed within 0.13 meV per atom in nine of ten, but about one magnetic run in fifty ended in another state."}, "notes": ["The moments are spins alone, and a site's is that within a sphere whose radius is about 0.4 of its atom's shortest bond. That holds only a third to three quarters of a 4d or 5d ion's spin.", "Without a U, the gap in r²SCAN+rVV10 of a compound with moments on an open d shell can be several times too narrow."], "caution": "Some of these results are doubtful; see the notes after them.", "values": {"magnetic_order": "ferromagnetic", "kind_of_order_is_decided_in_this_method": false, "net_moment_μB_per_formula_unit": 1.0, "magnetisation_T": 0.037, "site_moments_μB": {"Nb": 0.64}, "list_of_orders_from_another_structure_or_filling": [{"order": "parallel spins", "energy_meV_per_magnetic_atom": 0}, {"order": "spins opposed in all of the Nb–Nb pairs at 7.32 Å and 1/4 at 7.36 Å", "energy_meV_per_magnetic_atom": 0.1}, {"order": "spins opposed in none of the Nb–Nb pairs at 7.32 Å and half at 7.36 Å", "energy_meV_per_magnetic_atom": 0.3}, {"order": "spins opposed in none of the Nb–Nb pairs at 7.32 Å and 3/4 at 7.36 Å", "energy_meV_per_magnetic_atom": 0.6}]}, "structure": {"cell": {"a": 7.922, "c": 11.498}, "sites": [["Cs", "2b", 0, 0, 0], ["Rb", "2c", "1/3", "2/3", 0.25], ["Nb", "2d", "2/3", "1/3", 0.25], ["Cl", "12i", 0.0806, 0.42, 0.628]], "relaxed_in": "r²SCAN+rVV10", "starting_structure": "a calculated one from the Alexandria database"}, "ground_state": {"method": "r²SCAN+rVV10", "program": "dft", "energy_above_hull_meV_per_atom": 104}, "notes_on_the_results": {"notes": ["By their coarse meshes of k-points, the list's energies can be several meV off.", "The runs in the list of orders had another structure, spin state or filling of the orbitals than the ground state, so their energies don't measure the coupling of its spins.", "The magnetic order is undecided, since the lowest states are too close to rank with confidence. One of them has opposed spins and no net moment, and the values are for another. The spins lie 7.3 Å or more apart and hardly couple, so they would be paramagnetic at all but the lowest temperatures.", "This is the lowest state found from 19 collinear starts. The list's distances and energies, per Nb, are from rougher runs with fewer k-points, on one structure close to the final one. With the two compared states relaxed and with the full k-points, the best other state lies 0.1 meV per Nb higher. In the rougher runs, an opposed order at +0.7 meV per Nb has a gap in r²SCAN+rVV10 that is 0.12 eV wider than parallel spins'. The list leaves out further states, from +0.7 up.", "Parallel spins gain 124 meV per Nb on leaving the crystal's symmetry, under which the electrons share a degenerate level's orbitals equally. That comes from filling some of those orbitals rather than others, together with the distortion, and mostly from the filling if the atoms hardly move.", "A distortion to a lower symmetry strains the crystal by up to 0.4% and shifts atoms by up to 0.05 Å, which is averaged out in the structure that is given. Before that averaging, Nb has 6 Cl (4 at 2.42 and 2 at 2.44 Å)."]}}